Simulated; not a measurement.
{"formula": "SrCa3IrO6", "space_group": "C2", "property": "phonon spectrum", "method": {"name": "harmonic phonons by finite displacements in r²SCAN", "program": "The DFT code for the forces and phonopy 4.13 for the interpolation, with our own scripts for the force constants and sums", "known_error": "In our tests of r²SCAN on magnetic insulators, mostly with a U, the highest optical frequency at Γ, without any longitudinal shift, was typically 1% from the measured one and at worst 35% (17 crystals), and the entropy, which lacks the spins' part, up to 22% too low (4)."}, "notes": ["The force constants are from frozen waves at 6 distinct wavevectors, on a superlattice that is at least 13 Å across.", "The sums over the modes are given whether or not the crystal survives to each temperature, and leave out anharmonicity, thermal expansion and the spins' part.", "An instability between the calculated wavevectors could be missed, as could a weak one to a uniform strain.", "The Debye temperature is that of a Debye spectrum with the same mean frequency, and can lie far from the usual one, which rests on the sound waves.", "The dispersion's lines are in the reciprocal axes of the conventional cell, and run from Γ up to the wave that doubles the primitive cell. A point with * is interpolated, which is least sure for the lowest branches, and can make a real mode imaginary. Without the LO–TO splitting, its longitudinal modes may be too low at ζ = 0, and any interpolated point is less sure.", "Wavevectors q are in the reciprocal axes of the conventional cell.", "The values leave out spin–orbit coupling.", "The remaining notes are on the crystal's structure and ground state.", "The magnetic orders were compared without spin–orbit coupling, which is strong on Ir, and can change which is lowest.", "r²SCAN can choose the wrong magnetic order, or give one to a crystal that really has none."], "caution": "Some of these results are doubtful; see the notes after them.", "values": {"has_imaginary_modes": false, "highest_frequency_cm-1": 637, "optical_frequencies_at_gamma_cm-1": [102, 115, 115, 122, 132, 137, 139, 143, 143, 151, 153, 156, 159, 165, 167, 180, 184, 192, 193, 203, 207, 224, 225, 233, 235, 243, 245, 251, 255, 268, 281, 297, 302, 306, 311, 312, 320, 330, 334, 339, 352, 361, 373, 376, 384, 390, 406, 421, 429, 436, 465, 472, 474, 498, 502, 521, 532, 535, 554, 555, 574, 575, 637], "frequencies_at_zone_boundary_cm-1": {"q = (0, 0, 1/2)": [55, 58, 79, 82, 119, 125, 129, 133, 135, 141, 145, 148, 151, 151, 158, 158, 169, 171, 174, 180, 186, 198, 198, 208, 212, 214, 229, 234, 239, 241, 250, 264, 281, 286, 288, 294, 296, 303, 321, 322, 331, 339, 354, 354, 370, 373, 383, 385, 396, 398, 421, 423, 440, 453, 458, 482, 498, 503, 516, 527, 534, 554, 566, 568, 618, 620], "q = (1/2, 1/2, 0)": [64, 67, 80, 83, 113, 123, 127, 136, 139, 143, 144, 148, 151, 153, 157, 164, 169, 171, 174, 180, 187, 191, 194, 207, 213, 220, 227, 231, 237, 242, 256, 263, 279, 282, 288, 293, 302, 309, 315, 327, 328, 334, 354, 357, 359, 369, 384, 392, 395, 402, 413, 426, 439, 457, 470, 486, 505, 511, 517, 528, 537, 555, 556, 566, 610, 626], "q = (1/2, 1/2, 1/2)": [75, 91, 95, 98, 110, 119, 122, 126, 137, 141, 145, 146, 151, 157, 163, 165, 170, 174, 175, 178, 192, 195, 200, 203, 207, 217, 225, 230, 235, 237, 245, 252, 270, 279, 284, 301, 305, 313, 318, 331, 333, 347, 350, 356, 360, 368, 382, 388, 395, 401, 415, 426, 434, 448, 462, 472, 494, 511, 519, 539, 543, 562, 566, 589, 599, 623], "q = (1, 0, 0)": [78, 89, 96, 103, 106, 114, 121, 124, 135, 138, 145, 149, 156, 159, 162, 163, 171, 172, 181, 185, 190, 198, 201, 205, 206, 213, 222, 225, 234, 237, 248, 250, 264, 279, 289, 292, 308, 318, 318, 338, 338, 342, 346, 348, 361, 370, 378, 388, 392, 404, 415, 430, 438, 457, 462, 484, 502, 513, 514, 535, 538, 557, 580, 583, 594, 627], "q = (1, 0, 1/2)": [86, 100, 108, 109, 110, 120, 125, 127, 138, 141, 143, 144, 153, 157, 164, 165, 167, 167, 176, 180, 191, 193, 201, 202, 207, 214, 224, 225, 233, 236, 242, 261, 270, 272, 294, 300, 303, 322, 330, 331, 336, 338, 340, 353, 354, 358, 382, 386, 395, 404, 405, 425, 436, 443, 450, 465, 501, 518, 535, 538, 566, 569, 581, 592, 597, 600]}, "dispersion_cm-1": {"(ζ, 0, 0)": {"ζ = 0": [0, 0, 0, 102, 115, 115, 122, 132, 137, 139, 143, 143, 151, 153, 156, 159, 165, 167, 180, 184, 192, 193, 203, 207, 224, 225, 233, 235, 243, 245, 251, 255, 268, 281, 297, 302, 306, 311, 312, 320, 330, 334, 339, 352, 361, 373, 376, 384, 390, 406, 421, 429, 436, 465, 472, 474, 498, 502, 521, 532, 535, 554, 555, 574, 575, 637], "ζ = 1/2*": [57, 61, 94, 100, 110, 116, 127, 129, 134, 139, 141, 142, 149, 152, 162, 164, 169, 171, 178, 182, 186, 193, 201, 208, 216, 223, 226, 230, 235, 236, 253, 269, 274, 286, 291, 294, 302, 309, 317, 322, 334, 339, 345, 355, 361, 368, 386, 386, 397, 402, 415, 425, 438, 458, 465, 490, 500, 507, 521, 527, 543, 549, 555, 578, 605, 627], "ζ = 1": [78, 89, 96, 103, 106, 114, 121, 124, 135, 138, 145, 149, 156, 159, 162, 163, 171, 172, 181, 185, 190, 198, 201, 205, 206, 213, 222, 225, 234, 237, 248, 250, 264, 279, 289, 292, 308, 318, 318, 338, 338, 342, 346, 348, 361, 370, 378, 388, 392, 404, 415, 430, 438, 457, 462, 484, 502, 513, 514, 535, 538, 557, 580, 583, 594, 627]}, "(0, ζ, 0)": {"ζ = 0": [0, 0, 0, 102, 115, 115, 122, 132, 137, 139, 143, 143, 151, 153, 156, 159, 165, 167, 180, 184, 192, 193, 203, 207, 224, 225, 233, 235, 243, 245, 251, 255, 268, 281, 297, 302, 306, 311, 312, 320, 330, 334, 339, 352, 361, 373, 376, 384, 390, 406, 421, 429, 436, 465, 472, 474, 498, 502, 521, 532, 535, 554, 555, 574, 575, 637], "ζ = 1/2*": [38, 54, 84, 104, 106, 116, 126, 130, 136, 137, 142, 146, 152, 154, 164, 164, 171, 175, 179, 182, 187, 194, 195, 207, 217, 218, 228, 229, 237, 246, 249, 255, 270, 280, 285, 296, 307, 316, 320, 325, 328, 334, 348, 356, 358, 373, 376, 386, 393, 406, 414, 431, 437, 465, 465, 476, 502, 512, 520, 530, 531, 556, 563, 579, 588, 632], "ζ = 1": [78, 89, 96, 103, 106, 114, 121, 124, 135, 138, 145, 149, 156, 159, 162, 163, 171, 172, 181, 185, 190, 198, 201, 205, 206, 213, 222, 225, 234, 237, 248, 250, 264, 279, 289, 292, 308, 318, 318, 338, 338, 342, 346, 348, 361, 370, 378, 388, 392, 404, 415, 430, 438, 457, 462, 484, 502, 513, 514, 535, 538, 557, 580, 583, 594, 627]}, "(0, 0, ζ)": {"ζ = 0": [0, 0, 0, 102, 115, 115, 122, 132, 137, 139, 143, 143, 151, 153, 156, 159, 165, 167, 180, 184, 192, 193, 203, 207, 224, 225, 233, 235, 243, 245, 251, 255, 268, 281, 297, 302, 306, 311, 312, 320, 330, 334, 339, 352, 361, 373, 376, 384, 390, 406, 421, 429, 436, 465, 472, 474, 498, 502, 521, 532, 535, 554, 555, 574, 575, 637], "ζ = 1/4*": [27, 42, 73, 87, 107, 121, 130, 131, 134, 139, 142, 144, 151, 153, 157, 161, 165, 176, 180, 184, 187, 192, 203, 206, 215, 227, 229, 236, 238, 241, 248, 265, 275, 284, 287, 298, 303, 308, 318, 324, 329, 334, 343, 359, 363, 372, 378, 384, 391, 408, 419, 426, 439, 458, 463, 481, 499, 507, 509, 534, 535, 547, 566, 572, 595, 632], "ζ = 1/2": [55, 58, 79, 82, 119, 125, 129, 133, 135, 141, 145, 148, 151, 151, 158, 158, 169, 171, 174, 180, 186, 198, 198, 208, 212, 214, 229, 234, 239, 241, 250, 264, 281, 286, 288, 294, 296, 303, 321, 322, 331, 339, 354, 354, 370, 373, 383, 385, 396, 398, 421, 423, 440, 453, 458, 482, 498, 503, 516, 527, 534, 554, 566, 568, 618, 620]}}, "density_of_states": {"bin_width_cm-1": 40, "percent_of_modes": [0, 2, 6, 14, 12, 10, 6, 8, 9, 7, 6, 4, 4, 5, 4, 2]}, "mean_frequency_cm-1": 297, "mean_frequency_by_element_cm-1": {"Sr": 153, "Ca": 213, "Ir": 190, "O": 382}, "debye_temperature_of_the_mean_frequency_K": 571, "widest_gap_cm-1": 0, "zero_point_energy_meV_per_atom": 55.3, "vibrational_free_energy_meV_per_atom": {"50 K": 55, "100 K": 54, "200 K": 43, "298 K": 25, "600 K": -71, "1000 K": -254}, "vibrational_entropy_J_per_K_mol_atoms": {"50 K": 1.2, "100 K": 5.2, "200 K": 14.4, "298 K": 21.9, "600 K": 37.6, "1000 K": 50.0}, "isochoric_heat_capacity_J_per_K_mol_atoms": {"50 K": 3.0, "100 K": 9.2, "200 K": 17.1, "298 K": 20.6, "600 K": 23.7, "1000 K": 24.5}, "isochoric_specific_heat_at_298_K_J_per_g_K": 0.457, "mean_on_site_force_constant_N_per_m": {"Sr": 135, "Ca": 123, "Ir": 625, "O": 154}, "rms_displacement_along_one_axis_at_298_K_Å": {"Sr": 0.075, "Ca": 0.084, "Ir": 0.058, "O": 0.088}, "rms_displacement_along_one_axis_at_0_K_Å": {"Sr": 0.038, "Ca": 0.048, "Ir": 0.026, "O": 0.058}, "rms_displacement_by_axis_at_298_K_Å": {"Sr": {"a": 0.075, "b": 0.076, "c": 0.073}, "Ca": {"a": 0.078, "b": 0.089, "c": 0.085}, "Ir": {"a": 0.055, "b": 0.06, "c": 0.058}, "O": {"a": 0.083, "b": 0.094, "c": 0.088}}}, "structure": {"cell": {"a": 9.153, "b": 9.657, "c": 6.613, "beta": 90.58}, "sites": [["Sr", "4c", 0.1855, 0, 0.1335], ["Ca", "2a", 0, 0.3285, 0], ["Ca", "2a", 0, 0.6819, 0], ["Ca", "2b", 0, 0.1802, 0.5], ["Ca", "2b", 0, 0.5343, 0.5], ["Ca", "4c", 0.1826, 0.8577, 0.6359], ["Ir", "4c", 0.2469, 0.6812, 0.2536], ["O", "4c", 0.0639, 0.79, 0.3059], ["O", "4c", 0.0719, 0.0693, 0.7936], ["O", "4c", 0.1236, 0.5092, 0.1778], ["O", "4c", 0.1289, 0.3501, 0.6674], ["O", "4c", 0.2429, 0.751, 0.9609], ["O", "4c", 0.2484, 0.1201, 0.4559]], "relaxed_in": "r²SCAN", "starting_structure": "a calculated one from the Materials Project"}, "ground_state": {"method": "r²SCAN", "program": "dft", "energy_above_hull_meV_per_atom": 31, "magnetic_order": "antiferromagnetic", "kind_of_order_is_decided_in_this_method": false}, "notes_on_the_results": {"notes": ["With so small a gap the electrons are smeared by 0.15 eV, as a metal's are, which can put some of them across it.", "The band gap in r²SCAN is too small for Born charges, so the LO–TO splitting is left out near Γ, and the top of each band of modes may be too low. So may the highest frequency, and any gap between the bands may be too wide or not be real.", "The zone's boundary is listed only where a wave doubles the cell. The softest mode there has 32% of its kinetic energy on Ir, 25% on Sr, 23% on Ca and 20% on O, and moves the atoms mostly along b. Ca moves furthest.", "The spectrum has no gap wider than 6 cm⁻¹.", "The forces are those of its calculated antiferromagnetic order at 0 K.", "The remaining notes are on the crystal's structure and ground state.", "The ground state's band edges weren't searched for again with spin–orbit coupling, so its gap with that may be too wide.", "Without a U, the gap in r²SCAN of a compound with moments on an open d shell can be several times too narrow."]}, "run_times": {"this_property": ["r²SCAN single point, 304 runs (spin-polarised): from 40 s (44 atoms, 64 k-points) to 6.8 min (88 atoms, 32 k-points) on 16 vCPUs, summing to 11 h.", "phonopy, phonon spectrum and thermal properties from given force constants (22 atoms): 3 s on 4 vCPUs (AMD EPYC).", "phonopy, phonon density of states from given force constants (22 atoms): 2 s on 4 vCPUs (AMD EPYC).", "phonopy, phonon dispersion from given force constants (22 atoms): 2 s on 4 vCPUs (AMD EPYC).", "Together these used 175 vCPU-hours."]}}